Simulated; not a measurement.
{"formula": "C16H10ClN3O2Zn", "space_group": "P2_1/m", "property": "effective masses", "method": {"name": "r²SCAN+rVV10 without spin–orbit coupling or phonons, as the bare bands' conductivity masses, averaged over each edge's carriers at 300 K", "program": "The DFT code and BoltzTraP2 26.3.1", "known_error": "In our tests against HSE06 with spin–orbit coupling, r²SCAN's mean masses were 8% off for the electrons of 12 semiconductors and 13% off for the holes of nine, which were mostly too light."}, "notes": ["A carrier's mass is the harmonic mean over directions.", "The distance to the next band is the least at one k-point, among the states within 0.1 eV of the edge.", "Coordinates of k are in the reciprocal axes of the conventional cell.", "The remaining notes are on the crystal's structure and ground state.", "The gap in r²SCAN+rVV10 is typically 20 to 30% too narrow, by our tests."], "values": {"electron_mass_mₑ": 2.4, "electron_masses_by_direction_mₑ": {"along b": 1.8, "at 2° from [10−1]": 2.0, "at 18° from [101]": 5.1}, "electron_density_of_states_mass_mₑ": 2.6, "effective_density_of_conduction_states_at_300_K_per_cm3": 1e+20, "conduction_bottom_at": "zone-boundary point k = (0.5, 0, 0)", "distance_to_the_next_conduction_band_eV": 0.04, "hole_mass_mₑ": 2.1, "hole_masses_by_direction_mₑ": {"along b": 1.2, "at 6° from c": 1.8, "at 6° from the normal to the bc plane": 17}, "hole_density_of_states_mass_mₑ": 3.0, "effective_density_of_valence_states_at_300_K_per_cm3": 1.3e+20, "valence_top_at": "zone-boundary point k = (0.5, 0, −0.5)", "distance_to_the_next_valence_band_eV": 0.13}, "structure": {"cell": {"a": 6.27, "b": 13.008, "c": 8.235, "beta": 102.86}, "sites": [["Zn", "2e", 0.2099, 0.25, 0.2537], ["C", "2e", 0.4534, 0.25, 0.0459], ["C", "2e", 0.6283, 0.25, 0.9487], ["C", "4f", 0.0173, 0.567, 0.2294], ["C", "4f", 0.1099, 0.029, 0.2172], ["C", "4f", 0.1167, 0.6612, 0.1786], ["C", "4f", 0.1491, 0.6106, 0.6701], ["C", "4f", 0.1708, 0.0717, 0.7062], ["C", "4f", 0.2535, 0.5183, 0.6557], ["C", "4f", 0.2865, 0.6579, 0.0939], ["O", "4f", 0.384, 0.1657, 0.0888], ["N", "2e", 0.9656, 0.25, 0.7812], ["N", "4f", 0.029, 0.1167, 0.2655], ["H", "4f", 0.2118, 0.6806, 0.6279], ["H", "4f", 0.2469, 0.1451, 0.6937], ["H", "4f", 0.2543, 0.0383, 0.1678], ["H", "4f", 0.3513, 0.5865, 0.0576], ["H", "4f", 0.398, 0.5186, 0.6041], ["Cl", "2e", 0.4614, 0.25, 0.4959]], "relaxed_in": "r²SCAN+rVV10", "starting_structure": "a measured one from the Crystallography Open Database"}, "ground_state": {"method": "r²SCAN+rVV10", "program": "dft", "energy_above_hull_meV_per_atom": 216, "magnetic_order": "none"}, "notes_on_the_results": {"notes": ["The remaining notes are on the crystal's structure and ground state.", "Its volume ends 5% smaller than in the measured structure from which it began. The calculation leaves out thermal and zero-point expansion."]}, "run_times": {"this_property": ["r²SCAN+rVV10 single point with band energies, 7 runs (66 atoms, 20 k-points): from 10 s (bands at 2 k-points) to 1.8 min (bands at 320 k-points) on 16 vCPUs (AMD EPYC), summing to 6.0 min.", "BoltzTraP2, band interpolation and Boltzmann transport (66 atoms, 8 bands, 716 irreducible k-points): 18 s on 4 vCPUs (AMD EPYC).", "Together these used 97 vCPU-minutes."]}}